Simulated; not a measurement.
{"series": "Ru(dmpd)2* → Ru(dmpd)* + dmpd* (dmpd is 2,4-dimethylpentadienyl, C7H11) on Ru(10-15)", "what_changes": "the layer that covers the face", "about": "These values are gathered from the members' own records, and the series may have further members that aren't given here. A pair of members is compared in the methods that have both. The methods disagree on it if two put it in opposite orders, each by more than any stated margin, and it's otherwise too close to tell if one is within that margin. Signs are counted likewise. A percentage is null where the mean size is within the margin. Agreement between methods doesn't show that they're right.", "quantities": [{"quantity": "the top above the free molecule, in eV", "methods_and_checks": ["Plane-wave PAW DFT. rev-vdW-DF2 made the structures and vibrations, from starts that learned potentials proposed, and r²SCAN+rVV10, optB88-vdW and RPBE are single points on those structures. optB88-vdW is close kin to rev-vdW-DF2, so their agreement shows little. RPBE has no dispersion, so it binds large fragments too weakly, to the slab and to each other. A star marks what is adsorbed. Energies are electronic, with no zero-point energy unless they say so. PET-MAD ran with D3 dispersion. A covered cell keeps its whole layer, and no barrier to getting through that is counted. Against 15 barriers of small molecules on Ru, Rh, Ir and NiAl, derived from measurements (three are those of functionals that match molecular beams, one of them RPBE), the mean absolute error was 0.41 eV (46% of the mean size) in rev-vdW-DF2, 0.50 (55%) in r²SCAN+rVV10, 0.35 (39%) in optB88-vdW and 0.16 (18%) in RPBE. On average rev-vdW-DF2 put the 7 from the gas 0.56 eV (77%) too low, the 5 splittings on the surface 0.29 eV (31%) too low and the 3 recombinations 0.28 eV (22%) too high. In rev-vdW-DF2, 29 differences between them of over 0.2 eV (0.87 on average) were 58% off, and 86% had the right sign. So rev-vdW-DF2 missed our pass mark (0.2 eV and 25%, with differences under 50% off and 85% right in sign). RPBE met it. Trends between faces are barely tested. No measured case had a halogen, a precursor or a large ligand, or was on Mo or a silicide. That check is of clean faces. Among spectators only two values were checked, water's binding among O on Ru and CO's barrier to burning among O on Rh (with 0.44 of a layer, against the measured 0.5), and the mean absolute error was 0.18 eV (20% of the mean size) in rev-vdW-DF2, 0.33 (37%) in r²SCAN+rVV10, 0.18 (21%) in optB88-vdW and 0.27 (30%) in RPBE. These are too few for a pass."], "members": [{"member": "none", "note": "The reactants are still whole on both sides of this saddle, so it only changes how they're bound. ", "rev-vdW-DF2": -4.5, "r²SCAN+rVV10": -5.12, "optB88-vdW": -4.28, "RPBE": -1.14}, {"member": "NH*, 10 in the cell, or 5.9 a nm²", "note": "Its own record lists doubts. ", "rev-vdW-DF2": -1.52, "r²SCAN+rVV10": -1.99, "optB88-vdW": -1.62, "RPBE": 1.7}, {"member": "O*, 10 in the cell, or 5.9 a nm²", "note": "On the lowest proposed path DFT couldn't converge this step's saddle, so the barrier is only an estimate, which may be too high or too low. Its own record lists doubts. ", "rev-vdW-DF2": -2.12, "r²SCAN+rVV10": -2.71, "optB88-vdW": -2.33, "RPBE": 1.13}], "agreement": {"margin": 0.05, "all methods but RPBE": {"on_each_member's_sign": {"agree": 3, "disagree": 0}, "on_each_pair's_order": {"agree": 3, "disagree": 0}}, "all methods": {"on_each_member's_sign": {"agree": 1, "disagree": 2}, "on_each_pair's_order": {"agree": 3, "disagree": 0}}, "r²SCAN+rVV10 against rev-vdW-DF2": {"on_each_member's_sign": {"agree": 3, "disagree": 0}, "on_each_pair's_order": {"agree": 3, "disagree": 0}, "mean_difference": -0.56, "mean_absolute_difference_as_percent_of_the_mean_size": 20.6, "mean_absolute_difference_in_changes_between_members_as_percent_of_their_mean_size": 5.0}, "optB88-vdW against rev-vdW-DF2": {"on_each_member's_sign": {"agree": 3, "disagree": 0}, "on_each_pair's_order": {"agree": 3, "disagree": 0}, "mean_difference": -0.03, "mean_absolute_difference_as_percent_of_the_mean_size": 6.5, "mean_absolute_difference_in_changes_between_members_as_percent_of_their_mean_size": 14.4}, "RPBE against rev-vdW-DF2": {"on_each_member's_sign": {"agree": 1, "disagree": 2}, "on_each_pair's_order": {"agree": 3, "disagree": 0}, "mean_difference": 3.28, "mean_absolute_difference_as_percent_of_the_mean_size": 120.8, "mean_absolute_difference_in_changes_between_members_as_percent_of_their_mean_size": 4.7}}}]}